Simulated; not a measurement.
{"formula": "Rb2AgInCl6", "space_group": "Fm-3m", "property": "effective masses", "method": {"name": "r²SCAN+rVV10 without spin–orbit coupling or phonons, as the bare bands' conductivity masses, averaged over each edge's carriers at 300 K", "program": "The DFT code and BoltzTraP2 26.3.1", "known_error": "In our tests against HSE06 with spin–orbit coupling, r²SCAN's mean masses were 8% off for the electrons of 12 semiconductors and 13% off for the holes of nine, which were mostly too light."}, "notes": ["The distance to the next band is the least at one k-point, among the states within 0.1 eV of the edge.", "Spin–orbit coupling on its heavy atoms can change the masses markedly.", "Spin–orbit coupling splits a degenerate valence top, and in our tests on nine cubic crystals made the holes' density-of-states mass 1.8 times lighter.", "The remaining notes are on the crystal's structure and ground state.", "r²SCAN+rVV10 puts Cu's and Ag's filled d levels too high, so such a compound's gap is typically 1 to 2 eV too narrow, and can close."], "structure": {"cell": {"a": 10.332}, "sites": [["Rb", "8c", 0.25, 0.25, 0.25], ["Ag", "4a", 0, 0, 0], ["In", "4b", 0.5, 0.5, 0.5], ["Cl", "24e", 0.2567, 0, 0]], "relaxed_in": "r²SCAN+rVV10", "starting_structure": "a calculated one from the Materials Project"}, "values": {"electron_mass_mₑ": 0.3, "electron_density_of_states_mass_mₑ": 0.3, "effective_density_of_conduction_states_at_300_K_per_cm3": 4.1e+18, "conduction_bottom_at": "Γ", "distance_to_the_next_conduction_band_eV": 3.39, "hole_mass_mₑ": 0.79, "hole_density_of_states_mass_mₑ": 5.0, "effective_density_of_valence_states_at_300_K_per_cm3": 2.8e+20, "valence_top_at": "Γ", "distance_to_the_next_valence_band_eV": 0.0}, "ground_state": {"method": "r²SCAN+rVV10", "program": "dft", "energy_above_hull_meV_per_atom": 1, "magnetic_order": "none"}, "notes_on_the_results": {"notes": ["Two bands meet at the valence top, to within 5 meV."]}, "run_times": {"this_property": ["r²SCAN+rVV10 single point with band energies, 3 runs (10 atoms, 4×4×4 k-mesh): from 8 s (bands at 1 k-point) to 13 s (bands at 40 k-points) on 4 vCPUs, summing to 30 s.", "r²SCAN+rVV10 single point with band energies, 4 runs (10 atoms, 4×4×4 k-mesh): from 7 s (bands at 163 k-points) to 12 s (bands at 320 k-points) on 16 vCPUs (AMD EPYC), summing to 41 s.", "BoltzTraP2, band interpolation and Boltzmann transport (10 atoms, 3 bands, 274 irreducible k-points): 6 s on 4 vCPUs (Intel Xeon).", "Together these used 13 vCPU-minutes."]}}